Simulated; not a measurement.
{"material": "amorphous SiO₂/largely crystalline HfO₂ with an oxide layer of 50% La and 50% Y", "family": "dipole layers between amorphous silica and largely crystalline hafnia", "design": {"dopant": "Y", "codopant": "La", "share": 50}, "added_cations_1e14_per_cm2": {"La": 3.63, "Y": 3.63}, "method": "Learned potentials made this structure. NEP89 quenched the two films, and PET-MAD relaxed them, and then, with every mass set to 25 u, melted the middle of the stack at 5000 K, held it at 3200 K for 4.5 ps, cooled it to 1400 K in 9 ps and then to 100 K, and relaxed it. r²SCAN at 500 eV (PAW, Γ point, dipole correction) then relaxed it for up to 12 steps, towards 0.12 eV/Å. Atoms tagged 0 stayed where the potentials put them, and those tagged 2 moved as one body. The undoped stacks' and crystalline oxides' values were calculated beforehand in the DFT code, with the same PAW files. A threshold shift is the vacuum step of a blank, which is the same stack with a layer of HfO₂, less this stack's.", "check_against_measurements": "This method missed its check: for six elements, differences between mean shifts were 0.32 V off, where 0.25 was allowed and predicting no change gives 0.44. That supports a large change's direction, and not its size. The other quantities are unchecked. Measured with Y alone, in other stacks: −0.14 V for 0.1 nm of its oxide, and −0.22 V for 0.7 nm (Zheng et al., IEEE Transactions on Electron Devices, 2022).", "limits": "There is no silicon channel, gate metal or fixed charge, and the layer was put at the interface by hand. The potentials have no explicit long-range electrostatics. PET-MAD's energies favour large dipoles more than r²SCAN's do, so it probably exaggerates differences between layers. The slab's free faces can set its gap. The melt's height is fixed by an assumed volume for each oxide, which the added thickness mostly repeats.", "note": "This is one small glass. Its step scatters from glass to glass by 0.6 to 1.2 V, depending on the layer, so only the mean of many is a prediction. A state's shares are as the DFT code divides it among the atoms, and another division would give other shares.", "zero_of_the_shifts": "The blank only adds HfO₂ to HfO₂, which should shift nothing, yet its vacuum step lies 0.26 ± 0.05 V from that of the stack with no layer, for an unknown cause. So the zero of these shifts is unsure by about that much, and those from the blank were mostly more negative than the measured ones.", "threshold_shift_of_all_cells_V": {"mean": -0.47, "standard_error": 0.073, "cells": 127, "mean_from_the_stack_with_no_layer": -0.209}, "r2SCAN": {"vacuum_step_hafnia_less_silica_eV": -0.454, "slab_gap_eV": 4.185, "highest_filled_state_shares": {"O": 0.95, "Si": 0.02, "Hf": 0.0, "Y": 0.02, "La": 0.01}, "lowest_empty_state_shares": {"O": 0.55, "Si": 0.1, "Hf": 0.01, "Y": 0.12, "La": 0.22}, "threshold_shift_V": -1.376, "largest_force_left_eV_per_angstrom": 0.11, "dopants": {"La": {"effective_coordination_number": 4.55, "oxygen_bond_angstrom": 2.379, "share_of_its_oxygens_on_Si": 0.6, "share_of_its_oxygens_on_Hf": 0.45}, "Y": {"effective_coordination_number": 4.79, "oxygen_bond_angstrom": 2.242, "share_of_its_oxygens_on_Si": 0.62, "share_of_its_oxygens_on_Hf": 0.31}}, "Si_O_Si_bridges": 40, "oxygens_on_one_Si": 16, "O_O_bonds": 0}, "structure_from_the_learned_potentials": {"cell_angstrom": [10.5, 10.5, 29.0], "elements": "O O Si O O Si O O O O Si Si O Si O O Si Si Si O Si O O O Si Si O O O O Si Si O O O O Si O O O O O Si O Si Si O Si O O O O Si O O O O O O O O Si O Si Si Si O O Si O O O O O Hf O O O O O O Hf Hf Hf Hf O Hf Hf O O O O O O O Hf O Hf O O O O O O Hf O Hf Hf O O Hf O Hf O O O O O Hf Hf Hf O O Hf O O O Hf O O O Hf Hf O O Hf O O O O Hf Hf O O Y Y O O Y O La La O O La Y O O O La O O O O", "tags": "10011100110111100111001010010100011010000001010000110001011001111111010121122121211112211111222221211221122211222122111111112222111221221211222211111111111111111111", "positions_angstrom": [[0.353, 9.99, 9.632], [4.109, 6.675, 7.196], [1.584, 4.051, 7.72], [2.34, 6.922, 15.481], [0.45, 5.396, 11.863], [0.331, 5.642, 10.252], [2.352, 7.379, 5.443], [8.678, 5.124, 7.337], [9.785, 0.251, 14.346], [8.922, 3.112, 9.365], [1.629, 8.667, 6.164], [9.938, 4.595, 12.911], [0.56, 7.237, 9.912], [9.382, 9.191, 14.249], [4.618, 2.959, 9.234], [1.655, 8.47, 7.79], [7.398, 9.168, 8.253], [1.216, 8.604, 9.328], [5.536, 2.9, 14.716], [5.349, 7.866, 11.358], [3.836, 0.393, 6.021], [2.869, 3.189, 7.252], [9.119, 5.506, 10.168], [0.127, 3.354, 7.555], [7.098, 5.435, 13.725], [7.943, 5.652, 5.973], [7.91, 9.407, 5.153], [6.754, 4.002, 14.361], [6.96, 10.434, 7.332], [5.958, 1.482, 14.057], [5.672, 6.67, 7.616], [6.789, 10.482, 5.712], [5.194, 10.15, 5.471], [4.579, 0.528, 10.344], [1.667, 0.62, 11.911], [5.534, 3.272, 6.378], [0.927, 7.625, 15.772], [0.074, 8.82, 5.676], [6.182, 8.06, 8.312], [6.534, 6.389, 6.285], [7.602, 4.289, 5.1], [2.514, 9.981, 5.769], [3.943, 3.288, 6.022], [2.315, 1.408, 9.444], [9.007, 8.393, 5.878], [1.635, 0.258, 10.366], [3.984, 0.674, 7.627], [2.973, 6.073, 6.19], [8.116, 2.613, 7.003], [3.692, 1.853, 5.268], [9.006, 3.593, 11.964], [1.273, 4.686, 9.323], [9.042, 3.619, 7.851], [3.614, 4.779, 5.368], [7.008, 1.477, 5.067], [6.535, 5.783, 12.229], [8.846, 6.849, 5.326], [8.764, 5.56, 13.594], [6.777, 3.909, 10.469], [8.65, 8.45, 7.477], [5.913, 5.393, 8.584], [3.969, 1.395, 9.145], [4.139, 3.586, 14.389], [8.37, 4.028, 10.546], [4.974, 6.344, 11.879], [5.387, 4.318, 9.724], [2.089, 1.745, 15.366], [4.501, 5.244, 10.741], [7.038, 2.917, 5.837], [7.781, 9.472, 9.753], [1.665, 5.462, 6.942], [4.045, 6.478, 13.141], [0.529, 5.948, 23.926], [1.138, 7.635, 18.533], [2.671, 4.13, 19.8], [8.169, 7.689, 21.918], [5.448, 0.694, 22.113], [9.336, 9.494, 20.219], [8.213, 2.437, 23.872], [1.503, 2.446, 20.072], [0.523, 2.448, 23.931], [5.265, 9.382, 18.484], [2.638, 7.676, 19.855], [0.105, 5.881, 18.617], [5.192, 5.927, 18.427], [0.522, 9.45, 23.933], [6.921, 4.188, 23.499], [7.87, 7.694, 19.822], [3.955, 7.758, 18.361], [4.067, 9.51, 20.243], [0.068, 8.063, 14.434], [9.171, 7.755, 18.284], [8.169, 4.186, 21.914], [8.213, 9.434, 23.878], [5.448, 4.193, 22.109], [1.671, 7.699, 23.504], [0.198, 0.696, 22.116], [2.702, 0.716, 19.784], [2.919, 7.705, 21.917], [6.775, 9.413, 19.93], [8.326, 8.938, 15.501], [8.169, 0.685, 21.919], [5.448, 7.696, 22.111], [4.091, 2.405, 20.192], [5.372, 2.48, 18.411], [0.196, 7.698, 22.117], [4.333, 2.444, 22.398], [6.919, 7.689, 23.502], [4.666, 5.874, 16.492], [6.449, 4.27, 18.235], [1.669, 0.698, 23.507], [8.218, 5.933, 23.872], [9.584, 2.443, 22.401], [9.323, 2.413, 20.256], [5.772, 2.442, 23.926], [2.964, 9.45, 23.877], [3.946, 0.642, 18.146], [9.316, 5.951, 20.238], [7.847, 4.239, 19.779], [0.162, 9.476, 18.532], [0.043, 2.435, 18.658], [9.24, 4.188, 18.286], [5.128, 9.449, 16.384], [7.923, 0.661, 19.748], [2.92, 4.196, 21.913], [2.97, 5.948, 23.868], [2.967, 2.451, 23.875], [9.586, 5.942, 22.4], [1.545, 5.812, 20.068], [6.773, 5.986, 20.002], [6.526, 0.643, 18.128], [9.582, 9.445, 22.404], [6.918, 0.688, 23.504], [6.815, 2.425, 19.901], [5.776, 5.942, 23.923], [4.336, 5.945, 22.395], [1.089, 9.107, 16.525], [0.198, 4.193, 22.115], [1.254, 4.131, 18.112], [1.553, 9.515, 20.016], [1.674, 4.196, 23.502], [4.332, 9.446, 22.402], [5.771, 9.441, 23.93], [2.919, 0.702, 21.92], [2.938, 10.472, 16.079], [4.44, 7.532, 15.027], [4.041, 5.881, 20.189], [2.462, 9.204, 10.278], [4.043, 9.635, 11.933], [6.617, 6.684, 14.615], [6.948, 0.381, 15.77], [7.871, 7.802, 11.166], [6.524, 7.598, 18.066], [9.263, 0.747, 18.201], [8.13, 6.83, 16.375], [0.809, 1.616, 13.732], [5.598, 2.476, 16.334], [0.301, 3.743, 13.925], [0.027, 6.42, 16.495], [2.8, 4.451, 15.929], [3.893, 4.039, 18.189], [1.272, 0.767, 18.201], [3.616, 9.491, 14.066], [8.624, 8.869, 12.859]]}, "structure_after_r2SCAN": {"cell_angstrom": [10.5, 10.5, 29.0], "elements": "O O Si O O Si O O O O Si Si O Si O O Si Si Si O Si O O O Si Si O O O O Si Si O O O O Si O O O O O Si O Si Si O Si O O O O Si O O O O O O O O Si O Si Si Si O O Si O O O O O Hf O O O O O O Hf Hf Hf Hf O Hf Hf O O O O O O O Hf O Hf O O O O O O Hf O Hf Hf O O Hf O Hf O O O O O Hf Hf Hf O O Hf O O O Hf O O O Hf Hf O O Hf O O O O Hf Hf O O Y Y O O Y O La La O O La Y O O O La O O O O", "tags": "10011100110111100111001010010100011010000001010000110001011001111111010121122121211112211111222221211221122211222122111111112222111221221211222211111111111111111111", "positions_angstrom": [[0.594, 9.928, 9.825], [4.109, 6.675, 7.196], [1.584, 4.051, 7.72], [3.237, 6.944, 15.481], [0.801, 5.251, 11.778], [0.515, 5.596, 10.228], [2.352, 7.379, 5.443], [8.678, 5.124, 7.337], [10.493, 0.206, 14.284], [9.005, 3.118, 9.366], [1.629, 8.667, 6.164], [10.308, 4.469, 12.832], [0.754, 7.188, 9.926], [10.257, 9.105, 14.095], [4.7, 2.984, 9.245], [1.655, 8.47, 7.79], [7.398, 9.168, 8.253], [1.408, 8.559, 9.366], [6.421, 2.8, 14.584], [5.657, 7.789, 11.549], [3.836, 0.393, 6.021], [2.869, 3.189, 7.252], [9.316, 5.504, 10.176], [0.127, 3.354, 7.555], [7.687, 5.523, 13.667], [7.943, 5.652, 5.973], [7.91, 9.407, 5.153], [7.42, 4.132, 14.4], [6.96, 10.434, 7.332], [7.11, 1.511, 13.911], [5.672, 6.67, 7.616], [6.789, 10.482, 5.712], [5.194, 10.15, 5.471], [4.814, 0.512, 10.266], [2.247, 0.388, 11.983], [5.534, 3.272, 6.378], [1.806, 7.64, 15.618], [0.074, 8.82, 5.676], [6.182, 8.06, 8.312], [6.534, 6.389, 6.285], [7.602, 4.289, 5.1], [2.514, 9.981, 5.769], [3.943, 3.288, 6.022], [2.479, 1.384, 9.541], [9.007, 8.393, 5.878], [1.97, 0.133, 10.432], [3.984, 0.674, 7.627], [2.973, 6.073, 6.19], [8.116, 2.613, 7.003], [3.692, 1.853, 5.268], [9.199, 3.608, 11.95], [1.421, 4.624, 9.297], [9.042, 3.619, 7.851], [3.614, 4.779, 5.368], [7.008, 1.477, 5.067], [7.062, 5.735, 12.161], [8.846, 6.849, 5.326], [9.35, 5.6, 13.554], [6.925, 3.892, 10.424], [8.65, 8.45, 7.477], [5.913, 5.393, 8.584], [4.107, 1.402, 9.145], [4.958, 3.264, 14.172], [8.512, 4.048, 10.567], [5.422, 6.23, 12.027], [5.508, 4.314, 9.76], [2.779, 1.844, 15.38], [4.768, 5.227, 10.894], [7.038, 2.917, 5.837], [7.83, 9.461, 9.745], [1.665, 5.462, 6.942], [4.739, 6.162, 13.443], [1.53, 5.898, 23.73], [2.133, 7.589, 18.314], [3.64, 4.097, 19.61], [9.17, 7.64, 21.721], [6.45, 0.644, 21.916], [10.314, 9.442, 20.027], [9.215, 2.388, 23.676], [2.484, 2.407, 19.855], [1.525, 2.398, 23.735], [6.254, 9.353, 18.308], [3.621, 7.633, 19.654], [1.081, 5.849, 18.412], [6.179, 5.862, 18.281], [1.523, 9.401, 23.737], [7.922, 4.139, 23.303], [8.848, 7.645, 19.639], [4.926, 7.728, 18.141], [5.053, 9.46, 20.05], [1.047, 8.094, 14.215], [10.135, 7.684, 18.099], [9.17, 4.137, 21.718], [9.214, 9.385, 23.682], [6.449, 4.144, 21.913], [2.672, 7.65, 23.308], [1.2, 0.646, 21.919], [3.678, 0.666, 19.623], [3.92, 7.655, 21.721], [7.766, 9.374, 19.745], [9.245, 8.772, 15.348], [9.17, 0.636, 21.723], [6.449, 7.647, 21.915], [5.072, 2.368, 20.012], [6.347, 2.434, 18.265], [1.198, 7.649, 21.921], [5.334, 2.395, 22.202], [7.921, 7.64, 23.306], [5.668, 5.837, 16.333], [7.454, 4.219, 18.034], [2.67, 0.649, 23.311], [9.219, 5.884, 23.676], [10.586, 2.394, 22.205], [10.33, 2.369, 20.035], [6.773, 2.392, 23.73], [3.966, 9.4, 23.681], [4.928, 0.623, 18.004], [10.307, 5.896, 20.039], [8.855, 4.183, 19.583], [1.125, 9.415, 18.358], [1.047, 2.396, 18.426], [10.225, 4.145, 18.067], [6.102, 9.478, 16.226], [8.922, 0.625, 19.561], [3.921, 4.147, 21.717], [3.971, 5.899, 23.671], [3.968, 2.402, 23.679], [10.588, 5.893, 22.204], [2.522, 5.778, 19.868], [7.761, 5.924, 19.818], [7.517, 0.618, 17.973], [10.584, 9.396, 22.208], [7.919, 0.639, 23.308], [7.81, 2.387, 19.736], [6.777, 5.893, 23.727], [5.338, 5.896, 22.199], [1.926, 9.126, 16.361], [1.2, 4.144, 21.919], [2.247, 4.114, 17.903], [2.533, 9.455, 19.832], [2.675, 4.147, 23.306], [5.333, 9.396, 22.206], [6.772, 9.392, 23.734], [3.92, 0.653, 21.724], [3.76, 10.609, 16.045], [5.286, 7.647, 15.089], [5.023, 5.852, 20.005], [2.764, 9.099, 10.17], [4.39, 9.632, 11.925], [7.362, 6.887, 14.443], [8.014, 0.359, 15.631], [8.26, 7.892, 11.217], [7.486, 7.55, 17.906], [10.252, 0.699, 17.99], [8.994, 6.684, 16.217], [1.519, 1.588, 13.752], [6.44, 2.374, 16.187], [0.655, 3.544, 13.78], [0.881, 6.422, 16.272], [3.842, 4.488, 15.712], [4.892, 4.017, 18.025], [2.28, 0.695, 18.016], [4.28, 9.57, 14.057], [9.512, 8.818, 12.693]]}, "run_times": ["melt and quench of 2 cells with the learned potential PET-MAD, 64 runs (164 atoms): 2,555 to 6,030 s each on 4 vCPUs (AMD EPYC, Intel Xeon).", "r²SCAN relaxation, 128 runs (164 atoms): 91 to 1,056 s each on 16 vCPUs (AMD EPYC, Intel Xeon).", "HSE06 single point, 4 runs (164 atoms): 394 to 1,043 s each on 16 vCPUs (AMD EPYC, Intel Xeon)."]}